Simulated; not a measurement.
{"formula": "Sr2YCo2GaO7", "space_group": "Ima2", "property": "Bader charges", "method": {"name": "r²SCAN+U (U = 2.3 eV on Co), with Bader's analysis of the density", "program": "our DFT code", "known_error": "In our tests on over 100 crystals, our DFT code's and VASP's mean charges of an element differed by 0.01 e in the median, and by about 0.3 e at most, in perchlorates, where our DFT code's match a calculation with all the electrons."}, "notes": ["A Bader charge is not an oxidation state: in a salt it's usually smaller, and in an alloy it also counts how the atoms share the space.", "Our own script averages the atoms' charges, and gives any maximum of the density on a bond between two like atoms of a non-metal or metalloid to those atoms.", "The remaining notes are on the crystal's structure and ground state.", "In our tests on oxides, the gap in r²SCAN with a U missed measured ones by 0.5 eV on average, and was about as often too wide as too narrow.", "r²SCAN+U can choose the wrong magnetic order, or give one to a crystal that really has none."], "values": {"mean_charges_e": {"Sr": 1.6, "Y": 2.22, "Co": 1.28, "Ga": 1.86, "O": -1.41}, "mean_basin_volumes_Å3": {"Sr": 16.4, "Y": 12.3, "Co": 10.1, "Ga": 9.5, "O": 14.1}}, "structure": {"cell": {"a": 22.26, "b": 5.66, "c": 5.504}, "sites": [["Sr", "8c", 0.1513, 0.0262, 0], ["Y", "4a", 0, 0, 0.0134], ["Co", "8c", 0.0794, 0.5063, 0.0115], ["Ga", "4b", 0.25, 0.5743, 0.9738], ["O", "4b", 0.25, 0.6326, 0.6359], ["O", "8c", 0.0643, 0.2225, 0.2409], ["O", "8c", 0.0668, 0.7205, 0.2929], ["O", "8c", 0.1765, 0.0533, 0.5401]], "relaxed_in": "r²SCAN+U (U = 2.3 eV on Co)", "starting_structure": "a calculated one from the Materials Project"}, "ground_state": {"method": "r²SCAN+U", "program": "our DFT code", "energy_above_hull_meV_per_atom": 27, "magnetic_order": "antiferromagnetic"}, "notes_on_the_results": {"notes": ["The remaining notes are on the crystal's structure and ground state.", "The crystal's relaxation began in space group P1 with 26 atoms in the primitive cell, and ended within 0.03 Å of the higher symmetry of space group Ima2."]}, "run_times": {"this_property": ["Our DFT code, r²SCAN+U single point with Bader charges (52 atoms, 60 k-points, spin-polarised): 6.7 min on 16 vCPUs (AMD EPYC)."]}}